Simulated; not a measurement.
{"formula": "Zr2Cu2Ga", "space_group": "P4/mbm", "property": "electric field gradients and quadrupole couplings", "method": {"name": "r²SCAN", "program": "dft", "known_error": "In our tests on 74 crystals, 83 quadrupole couplings of various elements lay typically 10% from the measured ones, and within 25% four times in five, though small ones can be far off."}, "notes": ["The gradients are for atoms at rest. Vzz is the tensor's principal value of largest size. A coupling is the size of eQVzz/h, for the isotope's tabulated quadrupole moment Q (Stone, IAEA, INDC(NDS)-0833, 2021)."], "caution": "Some of these results are doubtful; see the notes after them.", "structure": {"cell": {"a": 6.583, "c": 3.895}, "sites": [["Zr", "4g", 0.1706, 0.6706, 0], ["Cu", "4h", 0.3697, 0.8697, 0.5], ["Ga", "2b", 0, 0, 0.5]], "relaxed_in": "r²SCAN", "starting_structure": "a calculated one from the Alexandria database"}, "values": {"sites": {"Zr": {"Vzz_1e21_V_per_m2": -8.63, "asymmetry": 0.42, "isotope": "91Zr", "quadrupole_coupling_size_MHz": 36.7, "highest_NQR_line_MHz": 10.7}, "Cu": {"Vzz_1e21_V_per_m2": -1.76, "asymmetry": 0.93, "Vzz_axis": "along c", "isotope": "63Cu", "quadrupole_coupling_size_MHz": 9.38, "highest_NQR_line_MHz": 5.33}, "Ga": {"Vzz_1e21_V_per_m2": 3.69, "asymmetry": 0.0, "isotope": "69Ga", "quadrupole_coupling_size_MHz": 15.2, "highest_NQR_line_MHz": 7.62}}}, "ground_state": {"method": "r²SCAN", "program": "dft", "energy_above_hull_meV_per_atom": 63, "magnetic_order": "none"}, "notes_on_the_results": {"notes": ["By Löwdin's projections, Cu's d orbitals hold 9.63 electrons, and dxy + dx²−y² − (dxz + dyz)/2 − dz² is +0.03, with z along the axis of Vzz. These counts move charge from anions to cations, so they compare only between sites with like neighbours, and to about 0.03 electron. A positive imbalance makes Vzz more positive, but uneven p orbitals, which aren't counted, often outweigh it.", "At Zr and Ga, a coarser mesh of k-points may change the gradient by up to a quarter, or by 0.04 × 10²¹ V/m² where it is small.", "Where the asymmetry is near 1, Vzz's sign and axis say little."]}, "run_times": {"this_property": ["r²SCAN single point with electric field gradients (10 atoms, 2,268 k-points): 18 s on 16 vCPUs (AMD EPYC).", "r²SCAN single point with electric field gradients (10 atoms, 1,078 k-points): 32 s on 4 vCPUs (AMD EPYC).", "r²SCAN single point (10 atoms, 512 k-points): 32 s on 4 vCPUs (AMD EPYC).", "Together these used 9.1 vCPU-minutes."]}}